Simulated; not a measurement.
{"formula": "K4BiPu3O12", "space_group": "I4/mmm", "property": "effective masses", "method": {"name": "r²SCAN without spin–orbit coupling or phonons, as the bare bands' conductivity masses, averaged over each edge's carriers at 300 K", "program": "The DFT code and BoltzTraP2 26.3.1"}, "notes": ["A carrier's mass is the harmonic mean over directions.", "The distance to the next band is the least at one k-point, among the states within 0.1 eV of the edge.", "A density-of-states mass is that of one band with both spins which would hold as many carriers.", "The moments are held in their order, which a real crystal may have lost at 300 K. Another order, even of nearly the same energy, can halve or double a heavy mass.", "The calculated cell is nearly 4 copies of a smaller one. That folds the bands, so the next band can be the same one, brought from another wavevector.", "In reality an actinide's 5f bands are much changed by spin–orbit coupling and by correlation, which are left out, so the figures for any edge that is made of them are only a rough guide.", "The remaining notes are on the crystal's structure and ground state.", "A partly filled 5f shell has several states in r²SCAN, and a calculation can end in one that is up to 0.1 eV per atom above the lowest, with another gap and another ranking of the magnetic orders. An order of the 5f electrons can distort a crystal far more here than it really does: in our tests it strained a cubic one by 3.5%.", "r²SCAN puts the filled 5f levels of plutonium too high and the empty ones too low, so the real gap may be much wider than r²SCAN's, as it was by 1.5 to 2 eV in our tests of three dioxides.", "With spin–orbit coupling a gap in r²SCAN is usually too narrow, so it needn't be nearer the real one than the gap without.", "r²SCAN can choose the wrong magnetic order, or give one to a crystal that really has none."], "caution": "Some of these results are doubtful; see the notes after them.", "values": {"electron_mass_mₑ": 1.2, "electron_masses_by_direction_mₑ": {"in the ab plane": 1.0, "along c": 1.9}, "electron_density_of_states_mass_mₑ": 1.3, "effective_density_of_conduction_states_at_300_K_per_cm3": 3.5e+19, "distance_to_the_next_conduction_band_of_its_spin_eV": 0.0, "distance_to_the_conduction_bottom_of_the_other_spin_eV": 0.22, "hole_mass_mₑ": 4.2, "hole_masses_by_direction_mₑ": {"in the ab plane": 8.2, "along c": 2.1}, "hole_density_of_states_mass_mₑ": 4.9, "effective_density_of_valence_states_at_300_K_per_cm3": 2.7e+20, "distance_to_the_next_valence_band_of_its_spin_eV": 0.27, "distance_to_the_valence_top_of_the_other_spin_eV": 0.61}, "structure": {"cell": {"a": 8.586, "c": 8.583}, "sites": [["K", "8f", 0.25, 0.25, 0.25], ["Bi", "2a", 0, 0, 0], ["Pu", "2b", 0, 0, 0.5], ["Pu", "4c", 0, 0.5, 0], ["O", "4d", 0, 0.5, 0.25], ["O", "4e", 0, 0, 0.2657], ["O", "8i", 0.2689, 0, 0], ["O", "8j", 0.2664, 0.5, 0]], "relaxed_in": "r²SCAN", "starting_structure": "a calculated one from the Alexandria database"}, "ground_state": {"method": "r²SCAN", "program": "dft", "energy_above_hull_meV_per_atom": 27, "magnetic_order": "ferrimagnetic"}, "notes_on_the_results": {"notes": ["Spin–orbit coupling, which is left out, takes much of r²SCAN's gap, so the real masses may be far from these, and even several times lighter.", "Two bands of one spin meet at the conduction bottom, to within 5 meV.", "The gap of these bands, 0.46 eV, is well under HSE06's, 1.80, so their edges may be other states than the real ones, or have other shapes.", "The remaining notes are on the crystal's structure and ground state.", "The crystal's relaxation began in space group Im-3m with 20 atoms in the primitive cell, and didn't keep that symmetry.", "The ground state's moments on plutonium are the spins alone, without the orbital moments that spin–orbit coupling brings. The real moments on plutonium, and their order, may be quite different, or they may vanish."], "on_the_method": {"known_error": "We have no test on magnets or on bands as narrow as its holes', whose masses depend strongly on the functional, and whose real carriers often hop as small polarons."}}, "run_times": {"this_property": ["r²SCAN single point with band energies, 6 runs (20 atoms, 108 k-points, spin-polarised): from 37 s (bands at 27 k-points) to 2.0 min (bands at 320 k-points) on 16 vCPUs, summing to 6.1 min.", "BoltzTraP2, band interpolation and Boltzmann transport (20 atoms, 13 bands, 420 irreducible k-points): 15 s on 4 vCPUs (AMD EPYC).", "Together these used 98 vCPU-minutes."]}}